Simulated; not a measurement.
{"formula": "ZrBe5", "space_group": "P6/mmm", "property": "Bader charges", "method": {"name": "r²SCAN, with Bader's analysis of the density", "program": "our DFT code", "known_error": "In our tests on over 100 crystals, our DFT code's and VASP's mean charges of an element differed by 0.01 e in the median, and by about 0.3 e at most, in perchlorates, where our DFT code's match a calculation with all the electrons."}, "notes": ["Sites are numbered by element in the order of the structure's list, and are given only where an element's atoms differ by 0.05 e or more.", "A Bader charge is not an oxidation state: in a salt it's usually smaller, and in an alloy it also counts how the atoms share the space.", "Our own script averages the atoms' charges, and gives any maximum of the density on a bond between two like atoms of a non-metal or metalloid to those atoms.", "Electrons between the atoms, as in an electride, count as an atom's unless the density has a maximum there."], "values": {"mean_charges_e": {"Zr": 1.38, "Be": -0.28}, "charges_of_unlike_sites_e": {"Be1": -1.83, "Be2": 0.76}, "mean_basin_volumes_Å3": {"Zr": 14.4, "Be": 9.6}}, "structure": {"cell": {"a": 4.566, "c": 3.456}, "sites": [["Zr", "1a", 0, 0, 0], ["Be", "2c", "1/3", "2/3", 0], ["Be", "3g", 0.5, 0, 0.5]], "relaxed_in": "r²SCAN", "starting_structure": "a calculated one from the Materials Project"}, "ground_state": {"method": "r²SCAN", "program": "our DFT code", "energy_above_hull_meV_per_atom": 0, "magnetic_order": "none"}, "run_times": {"this_property": ["Our DFT code, r²SCAN single point with Bader charges (6 atoms, 1,694 k-points): 25 s on 4 vCPUs (AMD EPYC)."]}}